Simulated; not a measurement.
{"formula": "SrTeS3", "space_group": "Pnma", "property": "spin–orbit splittings at the band edges", "method": {"name": "r²SCAN with spin–orbit coupling", "program": "dft", "known_error": "In our tests on 11 semiconductors with no atom heavier than tellurium, r²SCAN's split-off energies were typically 5% under the measured ones (in Carrier and Wei, arXiv:cond-mat/0403409), while its gaps are usually too narrow, and its spin splittings have had only one test against measurement (Sakano et al., arXiv:1205.3005)."}, "notes": ["The bands, and so the gap, were made self-consistent with spin–orbit coupling, with no atom moved.", "The crystal has an inversion, which with time reversal keeps every level twofold, so no band's spins are split.", "Coordinates of k are in the reciprocal axes of the conventional cell.", "The remaining notes are on the crystal's structure and ground state.", "The gap in r²SCAN+rVV10 is typically 20 to 30% too narrow, by our tests."], "caution": "The crystal's structure or ground state is in some doubt; see the notes after the results.", "structure": {"cell": {"a": 7.373, "b": 6.905, "c": 10.352}, "sites": [["Sr", "4c", 0.2346, 0.25, 0.0916], ["Te", "4c", 0.4615, 0.25, 0.7584], ["S", "4c", 0.1077, 0.25, 0.5396], ["S", "8d", 0.1153, 0.5147, 0.8414]], "relaxed_in": "r²SCAN+rVV10", "starting_structure": "a calculated one from the Open Quantum Materials Database"}, "values": {"r²SCAN_gap_without_the_coupling_eV": 1.93, "r²SCAN_gap_with_the_coupling_eV": 1.9, "valence_top_at": "near k = (0, 0.4, 0)", "conduction_bottom_at": "near k = (0.17, 0, 0.42)", "valence_spin_splitting_meV": 0, "valence_spin_splitting_coefficient_α_eV_Å": 0, "conduction_spin_splitting_meV": 0, "conduction_spin_splitting_coefficient_α_eV_Å": 0}, "ground_state": {"method": "r²SCAN+rVV10", "program": "dft", "energy_above_hull_meV_per_atom": 41, "magnetic_order": "none"}, "notes_on_the_results": {"notes": ["Without the coupling, neither edge is a threefold level that lies clear of the other bands, so no split-off energy is given.", "The remaining notes are on the crystal's structure and ground state.", "The crystal lies 41 meV per atom above another structure of this formula, one built by analogy with a form of SrSnS₃, in space group P2_12_12_1."]}, "run_times": {"this_property": ["r²SCAN single point, 2 runs (20 atoms): 13 s (24 k-points) and 17 s (72 k-points) on 4 vCPUs (AMD EPYC).", "r²SCAN single point with band energies, 3 runs (20 atoms, 24 k-points): from 9 s (bands at 17 k-points) to 15 s (bands at 44 k-points) on 16 vCPUs (AMD EPYC), summing to 34 s.", "r²SCAN+SOC single point with band energies (20 atoms, 24 k-points, with a search for the band edges over many further k-points): 20 s on 16 vCPUs (AMD EPYC).", "Together these used 16 vCPU-minutes."]}}